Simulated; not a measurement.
{"defect": "a regular Si atom, as a place where a carrier may trap itself", "place": "2.2 Å into the amorphous SiO₂ from interface 2, Si(001) under SiO₂", "stack": "SiO₂ on Si(001) (model 2)", "series": ["regular sites of one stack as traps, in a stack of SiO₂ on Si(001) (model 2)"], "model": "The clean cell has 257 atoms and is 12.2 × 12.2 Å in the plane. It repeats 18 Å of Si and 12 Å of amorphous SiO₂, with no vacuum. In the plane the Si has r²SCAN's lattice constant (a = 5.444 Å). The film is one small, fully bonded network of about 2.2 g/cm³, which stands in for the glass. The channel's atoms with one, two and three bonds to O number 5, 4 and 3 at interface 1, and 3, 4 and 5 at interface 2. The cell is one of 48 networks that were annealed by switching bonds under a model of springs, with six H atoms on chosen sorts of site. The learned potential PET-MAD relaxed the lowest, and r²SCAN chose among eight for a low energy, a clean gap, a small field in the channel and a usual density. The cell was aged until 47 anneals and pushes with PET-MAD proposed nothing that r²SCAN put 0.01 eV lower. r²SCAN then relaxed its atoms and its period. A real interface has many local structures, and this is only one.", "method": "Plane-wave PAW DFT in our DFT code, with waves that fade out about a cutoff of 510 eV and end at 561, the one k-point (¼, ¼, ¼) and 0.01 eV of Gaussian smearing. The meta-GGA r²SCAN and the screened hybrid HSE06 each relaxed all the atoms, at a fixed lattice. The learned potential PET-MAD, which knows no charge, relaxed 40 starts near this site and proposed 8 forms. Rough neutral single points, and then the relaxed states' orbitals, suggested which charges could be stable with the Fermi level between about -1.6 and 2.7 eV on HSE06's scale below. No charge past ±4 was tried, nor past ±2 in a cell that differs from the clean one only by an O atom or an added H. r²SCAN relaxed the likeliest forms, and some that were built by rule, with the charge 0 or −1. In each charge that it held, it also relaxed any new form among the lowest two that another learned potential found from those forms and 32 or more distortions. That search had two rounds, whose starts and forms are counted together, repeats included. The second had more and other distortions, and handed up to twice as many forms to r²SCAN. HSE06 relaxed the lowest of them and further starts, with the charge 0 or −1. Each charge's lowest state was then solved again, in every functional, with a free spin and a search for lower electronic states. A charge counts only if it stays at the defect. Its periodic images are removed by this study's own solution of Komsa and Pasquarello's model, with a Gaussian charge and a fitted dipole between layers of calculated permittivity, lined up at the far atoms. As a check, HSE06 relaxed each state again in a cell of twice the area, without that search. A layer's band edges are calculated apart, in the same functional on a k-mesh, and lined up by the potential at its inner atoms. They are the bulk material's, and lack a thin layer's confinement, though a monolayer's are those of the lone sheet. A crystal's have r²SCAN's shift from spin–orbit coupling, which nothing else has, and a glass's lie in the tails of its bands. No energy has vibrations or temperature.", "known_errors": "Against 10 measured levels of dangling bonds at Si and SiC under SiO₂, HSE06 was 0.58 eV off on average (28% of the gap). That failed our check, as it did no better between like cases than predicting no change. On Si its +1/0 levels were on average 0.31 eV too low (28%), and its 0/−1 levels 0.13 eV too high (12%). On SiC those of a C adatom over a second-layer C, which may not be the measured centre, were 2.01 eV too high (62%). Against 46 measured levels of main-group defects in bulk crystals, placed in the middle of such stacks' channels, HSE06 gave a value for 43, and was 0.13 eV off on average (7% of the gap). That missed our marks, but beat predicting no change between like cases. Against 24 measured levels of transition metals placed likewise, HSE06 was 0.18 eV off on average (13% of the gap). That passed our check. Against 9 measured levels in insulators, which are less surely assigned, HSE06 gave a value for 7, and was 0.54 eV off on average (8% of the insulator's calculated gap), mostly too low. That missed our marks, but beat predicting no change between like cases. Against 36 measured valence offsets at insulators, HSE06 was 0.73 eV off on average (36% of their size), mostly too low. That missed our marks, but beat predicting no change between like cases. HSE06's isotropic hyperfine couplings were a median of 22% from 9 measured ones. That missed our marks, but beat predicting no change between like cases. This stack's HSE06 barrier for holes from Si into amorphous SiO₂, as a mean over its interfaces, is 0.73 eV (16%) under the median of 4 laboratories' measurements. This stack's HSE06 barrier for electrons from the valence edge of Si into amorphous SiO₂, as a mean over its interfaces, is 0.51 eV (12%) under the median of 2 laboratories' measurements. A 4×4 k-mesh moved r²SCAN's formation energies of seven defects by up to 0.03 eV (about 1%) in a stack on Si that is 12 Å wide, and a Si vacancy's by 0.18 eV (about 5%) in one of 11 Å. The search for forms had one round unless the method says two, and it can miss a lower one, above all in a glass. After one round, a harder search put some charge over 0.1 eV lower in r²SCAN in 18 of 70 random defects, by 0.55 eV on average (19% of those formation energies) and up to 1.3. After two, a third round did so in 8 of 50 others, by 0.47 eV on average (23% of those formation energies) and up to 1.0. A state with fewer than two unpaired electrons had our DFT code's light search for lower electronic states, and its standard one lowered none of 180 such states. In 139 defects, VASP's r²SCAN levels on the same structures differed by 0.02 eV on average (0.8% of the first layer's HSE06 gap).", "notes": ["The clean stack has this site as it stands, so the formation energies are only those of charging or reshaping it.", "None of the other charges that were tried gave HSE06 a deep level in that range. This cell can't show a shallow level.", "The defect may have further levels in its own layer's wider gap, since a charge whose orbital lies in the bands of Si can't be kept on it here."], "conventions": "Edges, levels and orbitals count from each functional's own valence edge of Si, where that layer comes nearest to the defect. A formation energy has the Fermi level there. Atoms keep their numbers in the clean stack. The near atoms' places count from the defect's centre, with z across the layers. Each is at its periodic image nearest that, so a bond may cross the cell's edge. An IAO charge is an atom's charge in our DFT code's intrinsic atomic orbitals.", "the_site_in_the_clean_stack_in_HSE06": {"atoms": [{"atom": "Si124", "bonds_angstrom": ["O 1.609", "O 1.613", "O 1.621", "O 1.637"], "bond_angles_degrees": [105.5, 106.1, 106.4, 106.7, 114.0, 118.5], "iao_charge": 1.83}]}, "band_edges_eV": {"HSE06": {"Si": {"valence": 0.0, "conduction": 1.13}, "amorphous SiO₂": {"valence": -3.73, "conduction": 3.74}}, "HISS": {"Si": {"valence": 0.0, "conduction": 1.41}, "amorphous SiO₂": {"valence": -4.24, "conduction": 4.3}}, "TASK": {"Si": {"valence": 0.0, "conduction": 1.0}, "amorphous SiO₂": {"valence": -3.56, "conduction": 4.94}}, "r²SCAN": {"Si": {"valence": 0.0, "conduction": 0.76}, "amorphous SiO₂": {"valence": -3.14, "conduction": 3.22}}, "G₀W₀ from HSE06, in the bulk crystal, on HSE06's scale, with no like correction to the defect's levels": {"known_error": "G₀W₀'s edges aren't shown to be better than the hybrids'. It has no vertex terms or vibrations, its gap of Si is 1.41 eV, or 26% over the 1.12 measured at room temperature, and a start from r²SCAN made seven crystals' gaps 6 to 15% narrower.", "Si": {"valence": -0.55, "conduction": 0.86}}}, "lowest held charges as the Fermi level rises through the gap of Si": {"HSE06": ["0"], "HISS": ["0"], "TASK": ["0"], "r²SCAN": ["0"]}, "charge_states": [{"charge": "0", "formation_energy_eV": {"HSE06": 0.0, "HISS": 0.0, "r²SCAN": 0.0}, "in_HSE06": {"net_spin_moment_mu_B": 0, "atoms": [{"atom": "Si124", "bonds_angstrom": {"O228": 1.609, "O232": 1.612, "O199": 1.621, "O249": 1.637}, "bond_angles_degrees": [105.5, 106.1, 106.4, 106.7, 114.0, 118.5], "iao_charge": 1.83, "iao_charge_in_the_clean_stack": 1.83}], "largest_move_of_a_host_atom_angstrom": {"within 5 Å": 0.0, "beyond": 0.0}, "included_correction_for_periodic_images_eV": 0.0, "near_atoms_angstrom": {"Si124": [0.0, 0.0, 0.0], "O228": [1.24, -0.64, -0.8], "O232": [-1.07, -1.2, 0.18], "O199": [0.37, 0.5, 1.5], "O249": [-0.45, 1.33, -0.84], "Si160": [0.48, 2.68, -0.9], "Si164": [1.49, -1.42, -2.19], "Si8": [0.12, 0.12, 3.07], "O142": [2.01, 2.21, -1.12], "Si125": [-1.95, -2.53, -0.1], "O239": [0.08, -1.91, -2.83], "O208": [0.26, 3.47, 0.48], "H143": [2.72, 2.41, -0.5], "O181": [1.23, -1.03, 3.4], "O253": [-2.76, -2.21, -1.45], "O252": [-3.78, -0.08, 0.84], "O214": [2.26, -0.49, -3.25]}}, "change of HSE06's formation energy in a cell of twice the area, eV": 0.0, "higher_forms_without_the_electronic_search": {"r²SCAN": [{"eV_higher": 0.03, "net_spin_moment_mu_B": 0}]}}], "charges_tried_and_not_held": {"HSE06": {"−1": "an electron lay in the stack's own empty states, wholly or in part"}, "r²SCAN": {"−1": "an electron lay in the stack's own empty states, wholly or in part"}}, "run_times": ["r²SCAN relaxation in our DFT code (257 atoms): 65 s on 16 vCPUs (AMD EPYC).", "search of the defect's forms with the learned potential PET-MAD, 2 runs (257 atoms): 240 to 323 s each on 16 vCPUs (AMD EPYC).", "r²SCAN single point with a search for lower states in our DFT code (257 atoms): 113 s on 16 vCPUs (AMD EPYC).", "r²SCAN rough single points on the proposed forms in our DFT code (257 atoms): 131 s on 16 vCPUs (Intel Xeon 6975P-C).", "r²SCAN relaxation in our DFT code, 6 runs (257 atoms): 10 to 21 s each on one H100.", "relaxations with a learned potential, and not DFT, 2 runs (257 atoms): 8 to 13 s each on one shared H100.", "r²SCAN single point with a search for lower states in our DFT code (257 atoms): 12 s on one H100.", "HSE06 relaxation in our DFT code (257 atoms): 22 s on one H200.", "HSE06 single point with a search for lower states in our DFT code (257 atoms): 37 s on one H200.", "HSE06 relaxation in our DFT code, 3 runs (257 to 514 atoms): 16 to 50 s each on one H100.", "HSE06 single point with a search for lower states in our DFT code (257 atoms): 34 s on one H100.", "HISS single point with a search for lower states in our DFT code (257 atoms): 49 s on one H100.", "HISS single point with a search for lower states in our DFT code (257 atoms): 46 s on one H200.", "TASK single point with a search for lower states in our DFT code (257 atoms): 12 s on one H100.", "TASK single point with a search for lower states in our DFT code (257 atoms): 122 s on 16 vCPUs (AMD EPYC).", "HSE06 relaxation in our DFT code (514 atoms): 777 s on 60 vCPUs (Intel Xeon)."]}